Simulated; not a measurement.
{"formula": "Mg5Pd2Sn2", "space_group": "Cmce", "property": "optical response and colour of a metal", "method": {"name": "r²SCAN", "program": "dft", "known_error": "In our tests on 21 metals, its reflectance near 633 nm missed the measured one by 4 percentage points in the median, but by 19 to 28 in copper, TiN and AuAl₂, and in an earlier test by 38 in VN."}, "notes": ["The spectrum is that of independent particles, without local fields or spin–orbit coupling. The free electrons' damping isn't calculated, but taken as 0.1 eV. The transitions between bands are smeared by 0.1 eV, and their lifetimes, which would smooth peaks and dips, are left out.", "A reflectance is a flat surface's at normal incidence, and the colour is that of its mirror reflection in daylight. They and ε are means over polarisations. The film is free-standing and has that mean ε, and the sunlight is AM1.5G. The sphere is far smaller than the wavelength, and a value for a range is a mean over photon energy.", "The lowest plasmon is taken as the first energy at which ε₁ rises through zero with an ε₂ under 2, or under 5 if that zero is sharp. The strongest peak of energy loss can lie far higher. Over 8 eV ε₁ often grazes zero, so the plasmon can be many eV wide, and another zero could have counted. Its energy hasn't been tested against measurement."], "structure": {"cell": {"a": 17.473, "b": 6.436, "c": 6.676}, "sites": [["Mg", "4a", 0, 0, 0], ["Mg", "16g", 0.1162, 0.1683, 0.3319], ["Pd", "8f", 0, 0.1356, 0.6429], ["Sn", "8d", 0.2336, 0, 0]], "relaxed_in": "r²SCAN", "starting_structure": "a calculated one from the Alexandria database"}, "values": {"unscreened_plasma_energy_of_free_electrons_eV": 5.18, "least_unscreened_plasma_energy_over_polarisations_eV": 3.62, "polarisation_of_plasmon_and_onset": "along b", "lowest_plasmon_eV": 10.78, "interband_onset_eV": null, "reflectance_percent": {"450 nm": 69, "550 nm": 69, "633 nm": 74, "650 nm": 75}, "permittivity_at_633_nm": {"ε1": -18, "ε2": 16}, "interband_ε2": {"0.5 eV": 102, "0.75 eV": 76, "1 eV": 51, "1.25 eV": 34, "1.5 eV": 27, "2 eV": 15, "3 eV": 9.6, "5 eV": 3.5}, "plasmonic_quality_−ε1/ε2_at_633_nm": 1.1, "colour_CIELAB": {"L*": 87, "a*": 2, "b*": 1, "C*": 2}, "sunlight_absorbed_by_an_opaque_piece_percent": 25, "daylight_through_a_10_nm_film_percent": 25, "width_of_hyperbolic_range_eV": 0.0, "absorption_of_a_small_sphere_in_water_um2_per_um3": {"400 to 700 nm": 14, "700 to 1350 nm": 2.9}, "mean_interband_ε2_from_800_to_2500_nm": 55}, "ground_state": {"method": "r²SCAN", "program": "dft", "energy_above_hull_meV_per_atom": 126, "magnetic_order": "none"}, "notes_on_the_results": {"notes": ["The free electrons' plasma energy is 5.18 eV (3.6 along a, 5.9 along b and 5.7 along c). The plasmon is given for light polarised along b, where the crystal conducts best. With the transitions between bands, the lowest plasmon lies at 10.78 eV, where that polarisation's ε₁ rises through zero and ε₂, with the free electrons' part, is 0.80.", "For light polarised along b, the ε₂ of the transitions between bands is already over 1 at 0.3 eV, the lowest energy that is looked at, so no onset is given. A clear window, in which it stays under 1 just above the plasmon, is looked for only where the plasmon lies under 5 eV.", "At 633 nm, by axis, ε is −8.6 + 16i along a, −24 + 18i along b and −21 + 15i along c. Depending on the polarisation, it reflects 63% along a, 80% along b and 79% along c, a contrast of 17 points.", "The absorption of a small sphere of it in water has no strong, clear peak between 0.5 and 5 eV, but rises to 147 μm² per μm³ by 5 eV. The sphere's plasmon needs ε₁ near −3.5 and a small ε₂."]}, "run_times": {"this_property": ["r²SCAN single point with independent-particle optics (18 atoms, 200 k-points, 100-point k-mesh for the optics, 243 bands, k·p interpolation between the k-points): 37 s on 16 vCPUs (AMD EPYC)."]}}